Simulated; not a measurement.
{"material": "amorphous SiO₂/largely crystalline HfO₂ with an oxide layer of Ga, at 10.9×10¹⁴ cations/cm²", "family": "thinner and thicker dipole layers between amorphous silica and largely crystalline hafnia", "design": {"dopant": "Ga", "codopant": null, "share": 50, "cations": 12}, "added_cations_1e14_per_cm2": {"Ga": 10.88}, "method": "Learned potentials made this structure. NEP89 quenched the two films, and PET-MAD relaxed them, and then, with every mass set to 25 u, melted the middle of the stack at 5000 K, held it at 3200 K for 4.5 ps, cooled it to 1400 K in 9 ps and then to 100 K, and relaxed it. r²SCAN at 500 eV (PAW, Γ point, dipole correction) then relaxed it for up to 12 steps, towards 0.12 eV/Å. Atoms tagged 0 stayed where the potentials put them, and those tagged 2 moved as one body. The undoped stacks' and crystalline oxides' values were calculated beforehand in the DFT code, with the same PAW files. A threshold shift is the vacuum step of a blank, which is the same stack with a layer of HfO₂, less this stack's. The blank's layer has as many cations as this one. What HSE06 adds to the blank is taken from a blank with eight. No cell was tested for whether bonds still join the silica to the hafnia.", "check_against_measurements": "At this dose the method failed its check. With La, Al and Y, mean shifts from the blank were 0.37 V off, where predicting no shift gives 0.29, though the three came out in the measured order. From the stack with no layer, which wasn't the check's zero, they were 0.20 V off. The measured values were interpolated or scaled from other doses, and the other elements and quantities are unchecked at this one. No measured shift was compared for Ga.", "limits": "There is no silicon channel, gate metal or fixed charge, and the layer was put at the interface by hand. The potentials have no explicit long-range electrostatics. PET-MAD's energies favour large dipoles more than r²SCAN's do, so it probably exaggerates differences between layers. The slab's free faces can set its gap. The melt's height is fixed by an assumed volume for each oxide, which the added thickness mostly repeats.", "note": "This is one small glass. Its step scatters from glass to glass by 0.6 to 1.2 V, depending on the layer, so only the mean of many is a prediction. A state's shares are as the DFT code divides it among the atoms, and another division would give other shares.", "zero_of_the_shifts": "The blank only adds HfO₂ to HfO₂, which should shift nothing, yet its vacuum step lies 0.41 ± 0.05 V from that of the stack with no layer, for an unknown cause. So the zero of these shifts is unsure by about that much, and those from the blank were mostly more negative than the measured ones.", "threshold_shift_of_all_cells_V": {"mean": 0.132, "standard_error": 0.076, "cells": 128, "mean_from_the_stack_with_no_layer": 0.542}, "r2SCAN": {"vacuum_step_hafnia_less_silica_eV": -1.588, "slab_gap_eV": 3.548, "highest_filled_state_shares": {"O": 0.95, "Si": 0.03, "Hf": 0.0, "Ga": 0.02}, "lowest_empty_state_shares": {"O": 0.56, "Si": 0.02, "Hf": 0.11, "Ga": 0.3}, "threshold_shift_V": 0.531, "largest_force_left_eV_per_angstrom": 0.091, "dopants": {"Ga": {"effective_coordination_number": 4.1, "oxygen_bond_angstrom": 1.878, "share_of_its_oxygens_on_Si": 0.24, "share_of_its_oxygens_on_Hf": 0.65}}, "Si_O_Si_bridges": 44, "oxygens_on_one_Si": 8, "O_O_bonds": 0}, "structure_from_the_learned_potentials": {"cell_angstrom": [10.5, 10.5, 29.0], "elements": "O Si O O Si O O O Si O O O Si Si O O Si O O Si Si Si O O O O O O O Si Si O O Si O Si Si O Si O O O O O O O Si O O Si O Si O Si O Si O O O Si O O O Si O O Si Si O O O O O O Hf O O Hf O Hf O Hf O O Hf O O O O O O Hf O O Hf Hf O O Hf O Hf O O O O O O Hf Hf Hf O Hf O Hf Hf O Hf O O O O Hf O O O Hf Hf O O Hf O O O Hf O O Hf O O O Hf O O O O Ga O Ga O O Ga O O Ga O Ga Ga O O O O Ga O O O Ga Ga Ga Ga O O Ga O O", "tags": "111010011110011110000000011011011100110100001000111110100110100100001011222122221211212122112121111122112111112221121122112212211222121112221221111111111111111111111111111111", "positions_angstrom": [[0.43, 0.893, 14.211], [0.527, 0.478, 12.667], [7.709, 8.154, 10.371], [5.727, 4.44, 7.187], [7.884, 6.821, 13.16], [9.86, 3.636, 5.787], [4.069, 10.345, 7.526], [0.457, 9.398, 12.302], [7.882, 3.83, 13.482], [6.752, 3.864, 9.57], [7.379, 7.726, 14.49], [3.89, 1.062, 5.183], [5.192, 7.603, 5.971], [6.234, 2.384, 10.109], [1.782, 5.278, 10.13], [2.925, 7.364, 9.185], [1.52, 6.654, 9.327], [2.062, 2.992, 5.536], [9.553, 6.292, 5.945], [6.739, 4.906, 8.344], [4.602, 10.347, 5.98], [10.162, 10.208, 6.413], [0.714, 2.523, 7.723], [4.682, 3.587, 5.099], [3.867, 2.398, 7.442], [9.781, 1.2, 11.926], [6.272, 3.698, 13.711], [0.279, 1.008, 5.616], [9.273, 2.449, 9.578], [0.202, 7.83, 12.025], [3.622, 2.554, 5.822], [5.156, 7.734, 10.09], [5.066, 2.567, 11.148], [7.815, 7.975, 8.806], [6.201, 0.14, 6.148], [4.479, 6.776, 8.815], [6.283, 8.038, 11.207], [0.884, 1.112, 9.869], [4.22, 1.172, 8.468], [3.434, 0.703, 9.79], [7.399, 4.626, 5.211], [4.439, 8.884, 5.273], [8.222, 4.952, 7.658], [5.248, 6.187, 5.177], [5.747, 1.504, 8.855], [1.017, 6.368, 7.653], [5.783, 4.693, 5.594], [9.318, 7.638, 8.281], [0.558, 7.437, 10.482], [3.186, 4.552, 10.531], [0.116, 0.45, 16.672], [2.266, 1.506, 10.54], [8.482, 3.482, 12.01], [8.778, 4.847, 6.112], [6.654, 6.581, 8.559], [7.301, 9.563, 6.651], [8.658, 9.953, 5.872], [2.33, 8.514, 17.429], [9.189, 7.494, 12.505], [10.303, 7.266, 7.037], [7.36, 1.488, 10.86], [10.142, 0.188, 7.967], [4.367, 7.405, 7.342], [8.789, 2.156, 11.122], [7.586, 9.566, 8.253], [0.325, 8.695, 6.383], [10.347, 1.604, 8.734], [0.586, 2.57, 6.108], [3.678, 4.638, 12.088], [6.732, 8.081, 6.248], [2.033, 0.971, 12.091], [4.31, 5.218, 9.414], [8.824, 9.482, 21.886], [5.324, 6.76, 22.086], [1.825, 8.234, 23.472], [9.5, 4.842, 17.965], [3.566, 1.838, 23.895], [0.071, 0.397, 22.365], [5.317, 4.23, 21.889], [0.071, 5.646, 22.372], [6.166, 2.13, 16.203], [5.326, 8.233, 23.476], [8.696, 7.413, 18.596], [0.208, 2.91, 20.072], [7.072, 0.396, 22.373], [2.483, 9.582, 14.572], [7.07, 1.835, 23.9], [5.216, 9.973, 14.723], [0.074, 9.529, 23.839], [1.822, 6.759, 22.084], [4.998, 6.096, 15.757], [9.053, 4.107, 19.819], [1.821, 1.51, 22.08], [8.418, 2.344, 19.305], [8.818, 2.982, 23.476], [2.138, 9.166, 19.618], [3.658, 0.076, 20.264], [3.453, 5.292, 20.321], [1.881, 10.18, 16.37], [4.866, 5.353, 18.155], [1.819, 2.981, 23.473], [7.077, 9.529, 23.849], [10.354, 7.217, 16.282], [5.35, 0.38, 18.298], [3.574, 7.089, 23.895], [3.625, 3.726, 16.089], [3.549, 2.847, 19.451], [5.083, 4.204, 19.797], [7.15, 1.419, 18.013], [3.723, 6.875, 17.28], [0.071, 1.834, 23.896], [3.572, 5.646, 22.37], [8.823, 6.76, 22.085], [10.328, 1.41, 18.543], [1.806, 4.121, 19.668], [8.821, 1.512, 22.083], [0.009, 6.676, 18.162], [3.88, 8.093, 19.291], [3.576, 9.532, 23.847], [0.075, 7.087, 23.9], [1.294, 2.962, 17.906], [8.802, 9.241, 19.762], [5.329, 9.48, 21.89], [5.322, 1.508, 22.086], [7.072, 5.26, 20.049], [8.825, 8.233, 23.473], [7.071, 5.645, 22.374], [0.186, 5.485, 20.153], [0.462, 4.566, 15.537], [3.571, 0.396, 22.37], [7.062, 4.278, 23.85], [1.828, 9.481, 21.886], [6.918, 8.157, 20.159], [5.318, 2.984, 23.475], [0.376, 8.227, 19.46], [10.338, 0.166, 20.194], [5.419, 9.463, 19.804], [8.813, 4.232, 21.892], [7.076, 7.086, 23.901], [1.819, 4.23, 21.89], [5.508, 4.122, 16.546], [0.064, 4.278, 23.846], [3.567, 4.281, 23.847], [8.043, 0.131, 14.761], [8.311, 5.393, 13.742], [3.616, 1.226, 18.545], [7.087, 0.171, 20.253], [0.796, 6.342, 15.025], [7.403, 5.086, 16.331], [4.205, 1.635, 13.709], [6.68, 6.813, 15.96], [2.032, 5.597, 17.9], [1.101, 7.042, 13.231], [1.92, 4.025, 16.573], [8.599, 10.444, 18.195], [4.856, 1.163, 15.425], [9.402, 1.185, 15.274], [6.045, 7.637, 17.535], [6.618, 6.727, 12.168], [3.732, 8.614, 12.536], [8.767, 3.071, 14.617], [6.868, 9.604, 13.941], [3.406, 0.985, 16.603], [1.868, 0.364, 18.529], [8.947, 2.246, 16.911], [2.783, 7.831, 13.83], [6.991, 6.803, 18.931], [4.733, 3.252, 12.767], [3.846, 10.27, 13.318], [6.326, 9.326, 12.206], [2.604, 6.765, 15.348], [9.08, 4.06, 16.26], [6.08, 3.173, 18.396], [2.645, 3.035, 10.308]]}, "structure_after_r2SCAN": {"cell_angstrom": [10.5, 10.5, 29.0], "elements": "O Si O O Si O O O Si O O O Si Si O O Si O O Si Si Si O O O O O O O Si Si O O Si O Si Si O Si O O O O O O O Si O O Si O Si O Si O Si O O O Si O O O Si O O Si Si O O O O O O Hf O O Hf O Hf O Hf O O Hf O O O O O O Hf O O Hf Hf O O Hf O Hf O O O O O O Hf Hf Hf O Hf O Hf Hf O Hf O O O O Hf O O O Hf Hf O O Hf O O O Hf O O Hf O O O Hf O O O O Ga O Ga O O Ga O O Ga O Ga Ga O O O O Ga O O O Ga Ga Ga Ga O O Ga O O", "tags": "111010011110011110000000011011011100110100001000111110100110100100001011222122221211212122112121111122112111112221121122112212211222121112221221111111111111111111111111111111", "positions_angstrom": [[0.509, 0.901, 14.17], [0.566, 0.613, 12.581], [7.692, 8.185, 10.338], [5.727, 4.44, 7.187], [7.906, 7.006, 13.035], [9.86, 3.636, 5.787], [4.069, 10.345, 7.526], [0.402, 9.579, 12.099], [7.845, 4.028, 13.316], [6.757, 3.852, 9.548], [7.464, 7.963, 14.333], [3.89, 1.062, 5.183], [5.192, 7.603, 5.971], [6.238, 2.384, 10.091], [1.734, 5.335, 10.131], [2.933, 7.367, 9.176], [1.514, 6.691, 9.279], [2.062, 2.992, 5.536], [9.553, 6.292, 5.945], [6.739, 4.906, 8.344], [4.602, 10.347, 5.98], [10.162, 10.208, 6.413], [0.714, 2.523, 7.723], [4.682, 3.587, 5.099], [3.867, 2.398, 7.442], [9.855, 1.505, 11.974], [6.237, 3.934, 13.624], [0.279, 1.008, 5.616], [9.264, 2.479, 9.527], [0.194, 8.002, 11.839], [3.622, 2.554, 5.822], [5.149, 7.793, 10.014], [5.055, 2.613, 11.099], [7.809, 7.971, 8.783], [6.201, 0.14, 6.148], [4.479, 6.776, 8.815], [6.239, 8.155, 11.134], [0.876, 1.13, 9.877], [4.22, 1.172, 8.468], [3.427, 0.719, 9.787], [7.399, 4.626, 5.211], [4.439, 8.884, 5.273], [8.222, 4.952, 7.658], [5.248, 6.187, 5.177], [5.755, 1.472, 8.859], [1.017, 6.368, 7.653], [5.783, 4.693, 5.594], [9.318, 7.638, 8.281], [0.545, 7.572, 10.322], [3.145, 4.601, 10.482], [-0.008, 0.681, 16.48], [2.274, 1.57, 10.494], [8.384, 3.67, 11.831], [8.778, 4.847, 6.112], [6.655, 6.571, 8.561], [7.301, 9.563, 6.651], [8.658, 9.953, 5.872], [2.098, 8.75, 17.126], [9.204, 7.647, 12.354], [10.303, 7.266, 7.037], [7.384, 1.53, 10.875], [10.142, 0.188, 7.967], [4.367, 7.405, 7.342], [8.782, 2.285, 11.08], [7.586, 9.566, 8.253], [0.325, 8.695, 6.383], [10.347, 1.604, 8.734], [0.586, 2.57, 6.108], [3.619, 4.685, 12.034], [6.732, 8.081, 6.248], [2.07, 1.097, 12.054], [4.298, 5.228, 9.396], [8.758, 9.792, 21.518], [5.258, 7.07, 21.717], [1.759, 8.544, 23.103], [9.517, 5.146, 17.623], [3.5, 2.148, 23.527], [0.005, 0.707, 21.997], [5.251, 4.54, 21.521], [0.005, 5.956, 22.004], [6.155, 2.324, 15.935], [5.26, 8.543, 23.108], [8.661, 7.678, 18.242], [0.155, 3.246, 19.744], [7.006, 0.706, 22.004], [2.541, 9.686, 14.32], [7.004, 2.145, 23.532], [5.266, 10.062, 14.604], [0.008, 9.839, 23.47], [1.756, 7.069, 21.715], [4.96, 6.393, 15.414], [8.996, 4.439, 19.466], [1.755, 1.82, 21.711], [8.378, 2.656, 19.044], [8.752, 3.292, 23.108], [2.05, 9.463, 19.251], [3.598, 0.36, 19.902], [3.388, 5.604, 19.955], [1.741, 10.448, 15.992], [4.74, 5.573, 17.762], [1.753, 3.291, 23.104], [7.011, 9.839, 23.48], [10.255, 7.442, 15.902], [5.25, 0.64, 17.912], [3.508, 7.399, 23.527], [3.602, 3.954, 15.704], [3.486, 3.129, 19.107], [5.006, 4.495, 19.428], [7.089, 1.687, 17.806], [3.662, 7.137, 16.963], [0.005, 2.144, 23.528], [3.506, 5.956, 22.002], [8.757, 7.07, 21.716], [10.276, 1.741, 18.26], [1.752, 4.431, 19.309], [8.755, 1.822, 21.715], [0.008, 7.002, 17.796], [3.806, 8.398, 18.895], [3.51, 9.842, 23.478], [0.009, 7.397, 23.531], [1.265, 3.224, 17.568], [8.792, 9.496, 19.409], [5.263, 9.79, 21.522], [5.256, 1.818, 21.718], [7.006, 5.572, 19.701], [8.759, 8.543, 23.105], [7.005, 5.955, 22.005], [0.132, 5.809, 19.799], [0.431, 4.764, 15.21], [3.505, 0.706, 22.001], [6.996, 4.588, 23.482], [1.762, 9.791, 21.517], [6.899, 8.492, 19.83], [5.252, 3.294, 23.106], [0.272, 8.537, 19.158], [10.283, 0.462, 19.86], [5.353, 9.748, 19.431], [8.747, 4.542, 21.524], [7.01, 7.396, 23.532], [1.753, 4.54, 21.521], [5.481, 4.341, 16.17], [-0.002, 4.588, 23.478], [3.501, 4.591, 23.479], [8.094, 0.396, 14.36], [8.334, 5.569, 13.587], [3.516, 1.5, 18.203], [6.944, 0.551, 19.871], [0.742, 6.531, 14.72], [7.357, 5.336, 16.093], [4.267, 1.701, 13.549], [6.633, 7.059, 15.724], [1.966, 5.85, 17.564], [1.135, 7.212, 12.976], [1.913, 4.269, 16.228], [8.486, 10.68, 17.876], [4.867, 1.255, 15.281], [9.351, 1.41, 15.098], [5.962, 7.897, 17.268], [6.572, 6.882, 12.14], [3.827, 8.703, 12.333], [8.781, 3.251, 14.387], [6.896, 9.782, 13.754], [3.297, 1.2, 16.279], [1.79, 0.65, 18.197], [8.886, 2.52, 16.682], [2.83, 7.943, 13.599], [6.964, 7.112, 18.626], [4.71, 3.343, 12.694], [3.951, 10.349, 13.143], [6.3, 9.507, 12.042], [2.548, 6.922, 15.116], [9.064, 4.32, 15.987], [6.029, 3.461, 18.074], [2.635, 3.087, 10.19]]}, "run_times": ["melt and quench of 2 cells with the learned potential PET-MAD, 64 runs (174 atoms): 2,351 to 6,699 s each on 4 vCPUs (AMD EPYC, Intel Xeon).", "r²SCAN relaxation, 128 runs (174 atoms): 99 to 1,350 s each on 16 vCPUs (AMD EPYC, Intel Xeon).", "HSE06 single point, 4 runs (174 atoms): 418 to 975 s each on 16 vCPUs (AMD EPYC, Intel Xeon)."]}